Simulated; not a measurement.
{"formula": "Hf3TiCu2", "space_group": "P4mm", "property": "optical response and colour of a metal", "method": {"name": "r²SCAN", "program": "dft", "known_error": "In our tests on 21 metals, its reflectance near 633 nm missed the measured one by 4 percentage points in the median, but by 19 to 28 in copper, TiN and AuAl₂, and in an earlier test by 38 in VN."}, "notes": ["The spectrum is that of independent particles, without local fields or spin–orbit coupling. The free electrons' damping isn't calculated, but taken as 0.1 eV. The transitions between bands are smeared by 0.1 eV, and their lifetimes, which would smooth peaks and dips, are left out.", "A reflectance is a flat surface's at normal incidence, and the colour is that of its mirror reflection in daylight. They and ε are means over polarisations. The film is free-standing and has that mean ε, and the sunlight is AM1.5G. The sphere is far smaller than the wavelength, and a value for a range is a mean over photon energy. The dip is the lowest clear local minimum from 390 to 750 nm, and its place is only rough.", "r²SCAN puts the filled d bands of Cu too high, so any transitions from them begin too low, in a true metal by some tenths of an eV.", "The lowest plasmon is taken as the first energy at which ε₁ rises through zero with an ε₂ under 2, or under 5 if that zero is sharp. The strongest peak of energy loss can lie far higher. Over 8 eV ε₁ often grazes zero, so the plasmon can be many eV wide, and another zero could have counted. Its energy hasn't been tested against measurement."], "structure": {"cell": {"a": 3.114, "c": 10.943}, "sites": [["Hf", "1a", 0, 0, 0], ["Hf", "1a", 0, 0, 0.3231], ["Hf", "1b", 0.5, 0.5, 0.5181], ["Ti", "1b", 0.5, 0.5, 0.8235], ["Cu", "1a", 0, 0, 0.6868], ["Cu", "1b", 0.5, 0.5, 0.1611]], "relaxed_in": "r²SCAN", "starting_structure": "a calculated one from the Open Quantum Materials Database"}, "values": {"unscreened_plasma_energy_of_free_electrons_eV": 3.25, "least_unscreened_plasma_energy_over_polarisations_eV": 2.55, "polarisation_of_plasmon_and_onset": "across c", "lowest_plasmon_eV": 15.31, "interband_onset_eV": null, "reflectance_percent": {"450 nm": 55, "550 nm": 55, "633 nm": 55, "650 nm": 55}, "permittivity_at_633_nm": {"ε1": 2.6, "ε2": 23}, "dip_in_reflectance": {"wavelength_nm": 470, "reflectance_percent": 53}, "interband_ε2": {"0.5 eV": 62, "0.75 eV": 46, "1 eV": 39, "1.25 eV": 33, "1.5 eV": 26, "2 eV": 23, "3 eV": 17, "5 eV": 9.4}, "colour_CIELAB": {"L*": 79, "a*": 0, "b*": 0, "C*": 0}, "sunlight_absorbed_by_an_opaque_piece_percent": 42, "daylight_through_a_10_nm_film_percent": 20, "width_of_hyperbolic_range_eV": 0.0, "absorption_of_a_small_sphere_in_water_um2_per_um3": {"400 to 700 nm": 13, "700 to 1350 nm": 4.8}, "mean_interband_ε2_from_800_to_2500_nm": 40}, "ground_state": {"method": "r²SCAN", "program": "dft", "energy_above_hull_meV_per_atom": 13, "magnetic_order": "none"}, "notes_on_the_results": {"notes": ["The free electrons' plasma energy is 3.25 eV (3.6 across c and 2.5 along c). The plasmon is given for light polarised across c, where the crystal conducts best. That polarisation's ε₁ first rises through zero at 0.74 eV, but with an ε₂ of 43 that is too damped to count as a plasmon. The lowest zero that is sharp, or has little loss, is the plasmon at 15.31 eV.", "For light polarised across c, the ε₂ of the transitions between bands is already over 1 at 0.3 eV, the lowest energy that is looked at, so no onset is given. A clear window, in which it stays under 1 just above the plasmon, is looked for only where the plasmon lies under 5 eV.", "At 633 nm, by axis, ε is 5.1 + 24i across c and −2.5 + 20i along c. Depending on the polarisation, it reflects 54% across c and 56% along c, a contrast of 2 points.", "The absorption of a small sphere of it in water has no strong, clear peak between 0.5 and 5 eV, but rises to 57 μm² per μm³ by 5 eV. The sphere's plasmon needs ε₁ near −3.5 and a small ε₂.", "From 1.45 eV to 2.38 eV, ε₁ is negative for one polarisation and positive for another, and that is the widest of several such stretches. But to count as hyperbolic it has to be larger in size than ε₂ in both, and no such range is 0.05 eV wide. Within that stretch it comes nearest at 1.63 eV, where ε is 5.1 + 21i across c and −6.9 + 28i along c."]}, "run_times": {"this_property": ["r²SCAN single point with independent-particle optics (6 atoms, 588 k-points, 147-point k-mesh for the optics, 118 bands, k·p interpolation between the k-points): 65 s on 4 vCPUs (AMD EPYC)."]}}